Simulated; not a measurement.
{"formula": "Mg2Rh2B", "space_group": "Cmmm", "property": "optical response and colour of a metal", "method": {"name": "r²SCAN", "program": "dft", "known_error": "In our tests on 21 metals, its reflectance near 633 nm missed the measured one by 4 percentage points in the median, but by 19 to 28 in copper, TiN and AuAl₂, and in an earlier test by 38 in VN."}, "notes": ["The spectrum is that of independent particles, without local fields or spin–orbit coupling. The free electrons' damping isn't calculated, but taken as 0.1 eV. The transitions between bands are smeared by 0.1 eV, and their lifetimes, which would smooth peaks and dips, are left out.", "A reflectance is a flat surface's at normal incidence, and the colour is that of its mirror reflection in daylight. They and ε are means over polarisations. The film is free-standing and has that mean ε, and the sunlight is AM1.5G. The sphere is far smaller than the wavelength, and a value for a range is a mean over photon energy.", "The lowest plasmon is taken as the first energy at which ε₁ rises through zero with an ε₂ under 2, or under 5 if that zero is sharp. The strongest peak of energy loss can lie far higher. Over 8 eV ε₁ often grazes zero, so the plasmon can be many eV wide, and another zero could have counted. Its energy hasn't been tested against measurement."], "values": {"unscreened_plasma_energy_of_free_electrons_eV": 4.31, "least_unscreened_plasma_energy_over_polarisations_eV": 3.29, "polarisation_of_plasmon_and_onset": "along b", "lowest_plasmon_eV": 13.58, "interband_onset_eV": null, "reflectance_percent": {"450 nm": 42, "550 nm": 46, "633 nm": 48, "650 nm": 49}, "permittivity_at_633_nm": {"ε1": 0.41, "ε2": 14}, "interband_ε2": {"0.5 eV": 29, "0.75 eV": 31, "1 eV": 23, "1.25 eV": 14, "1.5 eV": 14, "2 eV": 14, "3 eV": 9.6, "5 eV": 7.0}, "colour_CIELAB": {"L*": 73, "a*": 0, "b*": 4, "C*": 4}, "sunlight_absorbed_by_an_opaque_piece_percent": 47, "daylight_through_a_10_nm_film_percent": 34, "width_of_hyperbolic_range_eV": 0.0, "absorption_of_a_small_sphere_in_water_um2_per_um3": {"400 to 700 nm": 21, "700 to 1350 nm": 7.6}, "mean_interband_ε2_from_800_to_2500_nm": 22}, "structure": {"cell": {"a": 5.803, "b": 8.219, "c": 2.986}, "sites": [["Mg", "4i", 0, 0.2905, 0], ["Rh", "4h", 0.2385, 0, 0.5], ["B", "2a", 0, 0, 0]], "relaxed_in": "r²SCAN", "starting_structure": "a calculated one from the Open Quantum Materials Database"}, "ground_state": {"method": "r²SCAN", "program": "dft", "energy_above_hull_meV_per_atom": 0, "magnetic_order": "none"}, "notes_on_the_results": {"notes": ["The free electrons' plasma energy is 4.31 eV (3.3 along a, 5.0 along b and 4.4 along c). The plasmon is given for light polarised along b, where the crystal conducts best. That polarisation's ε₁ first rises through zero at 1.42 eV, but with an ε₂ of 8.5 that is too damped to count as a plasmon. The lowest zero that is sharp, or has little loss, is the plasmon at 13.58 eV.", "Up to 8 eV, the mean ε₂ of the transitions between bands has a local peak of 31 at 0.7 eV. For light polarised along b, the ε₂ of the transitions between bands is already over 1 at 0.3 eV, the lowest energy that is looked at, so no onset is given. A clear window, in which it stays under 1 just above the plasmon, is looked for only where the plasmon lies under 5 eV.", "At 633 nm, by axis, ε is 3.1 + 17i along a, −0.67 + 17i along b and −1.2 + 9.1i along c. Depending on the polarisation, it reflects 49% along a, 52% along b and 43% along c, a contrast of 8 points by the unrounded values.", "The absorption of a small sphere of it in water has no strong, clear peak between 0.5 and 5 eV, but rises to 48 μm² per μm³ by 5 eV. The sphere's plasmon needs ε₁ near −3.5 and a small ε₂.", "From 0.64 eV to 3.99 eV, ε₁ is negative for one polarisation and positive for another, and that is the widest of several such stretches. But to count as hyperbolic it has to be larger in size than ε₂ in both, and no such range is 0.05 eV wide. Within that stretch it comes nearest at 1.18 eV, where ε is 9.4 + 18i along a, −14 + 9.5i along b and −19 + 24i along c.", "The remaining notes are on the crystal's structure and ground state.", "The crystal's relaxation began in space group Pbam with 10 atoms in the primitive cell, and ended within 0.03 Å of the higher symmetry of space group Cmmm."]}, "run_times": {"this_property": ["r²SCAN single point with independent-particle optics (5 atoms, 864 k-points, 33 empty bands): 7.6 min on 4 vCPUs (AMD EPYC)."]}}